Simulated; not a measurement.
{"formula": "Bi2MnS4", "space_group": "Fd-3m", "property": "magnetocrystalline anisotropy and orbital moments", "method": {"name": "r²SCAN with spin–orbit coupling, by second variation with a local stand-in for r²SCAN's exchange–correlation kernel in the spins' response", "program": "dft", "known_error": "We haven't tested its orbital moments against measurements."}, "notes": ["The crystal and its order are cubic, so to second order in the coupling no direction is favoured. The fourth-order constant that is left isn't calculated.", "Orbital moments are means over a site's atoms, within atomic spheres, in second variation, and positive where parallel to the atom's spin.", "The finest k-mesh has 27 points, with 193 empty bands and a smearing of 0.05 eV.", "The remaining notes are on the crystal's structure and ground state.", "Without spin–orbit coupling, the gap in r²SCAN+rVV10 of a compound of Pb, Bi or Po can be far wider than the real one, as it is in PbTe and Bi₂Te₃.", "With spin–orbit coupling a gap in r²SCAN+rVV10 is usually too narrow, so it needn't be nearer the real one than the gap without.", "r²SCAN+rVV10 can choose the wrong magnetic order, or give one to a crystal that really has none."], "caution": "The crystal's structure or ground state is in some doubt; see the notes after the results.", "structure": {"origin_choice": 2, "cell": {"a": 11.227}, "sites": [["Bi", "16c", 0, 0, 0], ["Mn", "8b", 0.375, 0.375, 0.375], ["S", "32e", 0.2505, 0.2505, 0.2505]], "relaxed_in": "r²SCAN+rVV10", "starting_structure": "a calculated one from the Alexandria database"}, "values": {"anisotropy_constant_MJ_per_m3": null, "orbital_moments_μB": {"spins along a": {"Mn": 0.004}}}, "ground_state": {"method": "r²SCAN+rVV10", "program": "dft", "energy_above_hull_meV_per_atom": 49, "magnetic_order": "antiferromagnetic"}, "notes_on_the_results": {"notes": ["In the calculated order, spins are opposed in all of the Mn–Mn pairs at 4.86 Å. The real crystal's pattern can be another.", "Spin–orbit coupling is added to the collinear state by second variation. In r²SCAN the spin moments within atomic spheres are Mn ±4.18 μB. Without spin–orbit coupling, and on a rough k-mesh, the gap is about 1.9 eV.", "The remaining notes are on the crystal's structure and ground state.", "Another structure of this formula, one built by analogy with a form of MnSb₂S₄, in space group C2/m, lies 49 meV per atom below the crystal."]}, "run_times": {"this_property": ["r²SCAN single point with force-theorem magnetic anisotropy (14 atoms, 3×3×3 k-mesh, spin-polarised): 48 s on 4 vCPUs (AMD EPYC)."]}}